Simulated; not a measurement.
{"formula": "Ga(IO3)3", "space_group": "P6_3", "property": "point defect", "of": {"defect": "Si on Ga's site"}, "method": {"name": "r²SCAN supercell at one k-point, searched from several starting structures in PBEsol, corrected for its size, and set against HSE06's band edges", "program": "VASP 6.6.1, with our DFT code for the band edges and the permittivity, and pydefect 0.10.1 for the correction"}, "notes": ["Charges from +1 to −1 were calculated, in a supercell of 78 atoms whose images lie 10.6 Å apart. There, at one mean-value k-point, away from Γ, VASP relaxed eleven defect structures with PBEsol, and then, with r²SCAN, the best at each charge that the defect held. A relaxation stops, often at its first step in the second functional, once it is predicted to gain under 4 meV more in the first or 8 meV in the second, and that gain is counted. One that runs out of steps may have up to 50 meV left. The size correction (after Kumagai and Oba) uses a static permittivity of 6.7 to 8.8 by axis.", "The remaining notes are on the crystal's structure and ground state.", "The gap in r²SCAN is typically 20 to 30% too narrow, by our tests."], "caution": "Some of these results are doubtful; see the notes after them.", "values": {"host_band_gap_eV": 4.91, "stable_charges": [1], "further_charges_may_be_stable": true, "transition_levels": [], "formation_energy_with_fermi_level_at_valence_band_top_eV": {"+1": -0.4}, "formation_energy_with_fermi_level_in_mid_gap_eV": 2.06, "growth_for_these_energies": {"chemical_potentials_from_elements_at_0_K_eV": {"Si": -9.06, "Ga": -5.22}, "in_equilibrium_with": ["solid Ga₂O₃ from the Materials Project", "solid SiO₂ from the Materials Project"]}}, "structure": {"cell": {"a": 9.128, "c": 5.308}, "sites": [["Ga", "2b", "1/3", "2/3", 0], ["I", "6c", 0.0226, 0.3364, 0.642], ["O", "6c", 0.0482, 0.2207, 0.8928], ["O", "6c", 0.127, 0.5498, 0.7894], ["O", "6c", 0.1915, 0.7128, 0.2283]], "relaxed_in": "r²SCAN", "starting_structure": "a measured one from the Crystallography Open Database"}, "ground_state": {"method": "r²SCAN", "program": "our DFT code", "energy_above_hull_meV_per_atom": 0, "magnetic_order": "none"}, "notes_on_the_results": {"notes": ["Aligned by the mean electrostatic potential, HSE06's valence-band top lies 0.66 eV below r²SCAN's, and its conduction-band bottom 0.31 eV above r²SCAN's, whose gap is 3.93 eV with the supercell's settings. These values leave out spin–orbit coupling, which narrows the ground state's gap by 0.06 eV. Unless it is said below, a deep level stays put while those edges move, so its depth changes by that edge's shift.", "At a charge of +1, it has 6 O at 1.79 to 1.81 Å, where Ga had 6 O at 1.97 Å. At a charge of −1, it has 6 O at 1.66 to 1.90 Å, where Ga had 6 O at 1.97 Å, and one I atom has moved 0.9 Å away from the defect's site.", "By these energies the crystal can't form from I₂ and O₂ at 1000 K and 1 bar (−1.06 eV for I and −1.10 eV for O), so the growth that needs the least of those gases is taken, whether or not it is the best.", "The following capture's numbers are only for information, and aren't settled, since the energy of one of its two charges isn't. At a charge of −1 the defect can capture a hole from the valence-band top, which frees 3.47 eV. The atoms then move, by 10.4 amu^½ Å in mass-weighted distance, and give 1.31 eV to phonons, so the emission peaks at 2.17 eV. Of that relaxation, 0.23 eV is the correction for the cell's size, mostly for the ions' polarisation beyond it. The motion and its forces are only those within the cell. By the forces that set off that motion, the phonons' mean energy is 41 meV, and so the Huang–Rhys factor is 32. That makes the band 0.54 eV wide at half its height in the cold, and 0.67 eV at 300 K. The two states' parabolas cross 0.90 eV up, which is the classical barrier to capture without light. Any error in HSE06's gap passes into these energies. This capture is at the level (0/−1), 3.47 eV above the valence-band top and 1.43 eV below the conduction-band bottom. That isn't among the levels above, since the state at a charge of 0 misses being stable by 0.10 eV where it comes nearest. In that state, with one unpaired electron and 71% of the atoms' spin on one I and one O, it has 6 O at 1.69 to 1.88 Å, where Ga had 6 O at 1.97 Å.", "At a charge of −1, but for the move of the conduction-band bottom to HSE06's, electrons are bound hardly more deeply than in the perfect crystal, if at all, and may lie on the host. So that charge isn't counted. Whether a charge more negative than +1 is stable isn't known, since that turns on an energy that this method can't give.", "These numbers aren't settled, and are only for information. With the Fermi level at the valence-band top, the formation energy came out at 3.27 eV at a charge of 0 and 6.74 eV at −1. Counted from the valence-band top, the runs put the level (+1/−1) at 3.57 eV.", "With the Fermi level less than 0.40 eV above the valence-band top its energy is below zero, so it would form until it had pushed the Fermi level back.", "Only the nearest neighbours are listed, so longer bonds may be left out. HSE06 often makes so wide a gap too narrow, by a few tenths of an eV or, in the widest, by over 2 eV, so levels may lie further from one edge or both than is given, and one just inside the true gap may be missed. The edges' error also passes into the formation energies of charged states, and of those with a shallow or localised carrier."], "on_the_method": {"known_error": "Twenty donors' levels were 0.15 eV from measured ones on average, but the seven deeper than 0.1 eV were 0.4 off and the worst 1.4; formation energies were 0.5 eV off for Schottky and Frenkel pairs, nearly all in halides, and a like calculation of neutral oxygen vacancies was 0.8 eV off."}}, "run_times": {"this_property": ["Our DFT code, r²SCAN single point (26 atoms, 45 k-points): 16 s on 4 vCPUs (AMD EPYC).", "Our DFT code, HSE06 single point with band energies (26 atoms, 16 k-points, bands at 2 k-points): 63 s on 16 vCPUs (AMD EPYC).", "Our DFT code, r²SCAN single point with band energies (26 atoms, 96 k-points, bands at 4 k-points): 23 s on 4 vCPUs (AMD EPYC).", "Our DFT code, r²SCAN DFPT Γ-point phonons, permittivity and Born charges with their ground state (26 atoms, 45 k-points, further k-points of its own for the field's response): 76 s on 16 vCPUs (AMD EPYC).", "pydefect, finite-size charge corrections, 11 runs: 2 to 3 s each on 4 vCPUs (AMD EPYC), summing to 27 s.", "Its runs, timed or not, include those on the perfect crystal, and any on an element, but not those behind its hull of competing phases."]}}